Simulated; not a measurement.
{"formula": "Na2PbHf3O8", "space_group": "R3m", "property": "relaxed structure and formation energy", "method": {"name": "r²SCAN", "program": "dft", "known_error": "On oxides and halides in our tests, it missed measured formation enthalpies by 0.07 eV per atom and volumes by 1% on average. Its competing phases and elements may have used any of our builds. Put on one zero, their energies agreed within 0.13 meV per atom in nine of ten, but about one magnetic run in fifty ended in another state."}, "notes": ["A learned potential took the relaxation's first steps, and DFT finished it. No distortion of lower symmetry was looked for, except any that an order of spins or orbitals brings, so the crystal may be unstable against one.", "The values with spin–orbit coupling rest on a further run, with no atom moved. All the others leave it out. In our tests on four compounds of Pb, formation energies lay 0.12 eV per atom below measured enthalpies on average without the coupling, and 0.03 below with it.", "The hull is built from a list of measured and predicted phases of these elements, in the same method. Most of those were relaxed by a learned potential and then loosely by DFT, which in a few left the potential's cell as it was.", "In our tests the cohesive energies of 22 transition metals missed by 0.4 eV per atom on average, and a compound carries its elements' errors in proportion.", "Without spin–orbit coupling, which lowers free atoms of Tl, Pb, Bi and Po, the cohesive energy is too high.", "A label such as Na1 counts that element's sites, in the structure's order.", "The formation energy is relative to bcc Na, fcc Pb, hcp Hf and O₂ molecules.", "Our list of phases has no other structure of this formula, so none was compared.", "The gap in r²SCAN is typically 20 to 30% too narrow, by our tests.", "With spin–orbit coupling a gap in r²SCAN is usually too narrow, so it needn't be nearer the real one than the gap without."], "values": {"formation_energy_eV_per_atom": -2.943, "energy_above_hull_meV_per_atom": 85, "cohesive_energy_eV_per_atom": 6.28, "band_gap_eV": 3.77, "gap_is_direct": false, "least_direct_gap_eV": 4.06, "density_g_per_cm3": 7.3, "volume_Å3_per_atom": 14.89, "magnetic_order": "none", "formation_energy_with_spin_orbit_eV_per_atom": -2.921, "band_gap_with_spin_orbit_eV": 3.6, "least_direct_gap_with_spin_orbit_eV": 3.75, "dimensions_of_bonding": 3, "is_polar": true, "nearest_neighbours_Å": {"Hf–O": 2.05, "Pb–O": 2.27, "Na–O": 2.29}, "neighbours": {"Na1": "6 O at 2.46 Å", "Na2": "4 O (3 at 2.29 and 1 at 2.61 Å) [NaO₄ tetrahedron, uneven bonds, angles 102 to 116°]", "Pb": "4 O (3 at 2.27 and 1 at 2.69 Å) [PbO₄, with angles of 102 and 116°]", "Hf": "6 O (2 at 2.05, 3 at 2.12 and 1 at 2.16 Å) [HfO₆ octahedron, angles 79 to 101°]", "O1": "3 Hf at 2.16 Å and 1 Na at 2.61 Å", "O2": "3 Hf at 2.12 Å and 1 Pb at 2.69 Å", "O3": "2 Hf at 2.05 Å (102° apart) and 2 Na at 2.29 and 2.46 Å", "O4": "2 Hf at 2.12 Å, 1 Pb at 2.27 Å and 1 Na at 2.46 Å"}, "shortest_distances_of_other_pairs_Å": {"Hf–Hf": 3.17, "Na–Hf": 3.41, "Na–Pb": 3.8, "Na–Na": 3.8, "Pb–Hf": 3.87}, "lowest_mixture_of_other_formulas": [{"formula": "HfO2", "space_group": "P2_1/c", "share_of_atoms": 0.429, "formation_energy_eV_per_atom": -3.802, "structure_is_from": "the Materials Project"}, {"formula": "Na2HfO3", "space_group": "C2/c", "share_of_atoms": 0.429, "formation_energy_eV_per_atom": -2.848, "structure_is_by_analogy": true}, {"formula": "PbO", "space_group": "P4/nmm", "share_of_atoms": 0.143, "formation_energy_eV_per_atom": -1.248, "structure_is_from": "the Materials Project"}], "energy_above_that_mixture_meV_per_atom": 85}, "structure": {"cell": {"a": 6.437, "c": 17.432}, "sites": [["Na", "3a", 0, 0, 0], ["Na", "3a", 0, 0, 0.3799], ["Pb", "3a", 0, 0, 0.6211], ["Hf", "9b", 0.169, 0.831, 0.8314], ["O", "3a", 0, 0, 0.2304], ["O", "3a", 0, 0, 0.7755], ["O", "9b", 0.1489, 0.8511, 0.1043], ["O", "9b", 0.1827, 0.8173, 0.5631]], "relaxed_in": "r²SCAN", "before_relaxation": {"source": "a calculated one from the Alexandria database", "space_group": "R3m", "cell": {"a": 6.476, "c": 17.618}, "sites": [["Na", "3a", 0, 0, 0], ["Na", "3a", 0, 0, 0.3812], ["Pb", "3a", 0, 0, 0.6209], ["Hf", "9b", 0.1691, 0.8309, 0.8315], ["O", "3a", 0, 0, 0.2298], ["O", "3a", 0, 0, 0.7755], ["O", "9b", 0.1486, 0.8514, 0.1049], ["O", "9b", 0.1833, 0.8167, 0.5626]]}}, "notes_on_the_results": {"notes": ["Through its 6 O, Na1 shares edges with 6 Hf, and corners with 3 Na (Na–O–Na 106°) and 3 Pb. Through its 4 O, Na2 shares corners with 3 Na (Na–O–Na 106°) and 9 Hf. Through its 4 O, Pb shares corners with 3 Na and 9 Hf. Through its 6 O, Hf shares edges with 2 Na and 4 Hf, and corners with 3 Na and 3 Pb.", "No moments survive from a start with parallel spins.", "The band gap is indirect, from a point near k = (0.13, 0.06, 1.48) to Γ. The least direct gap lies at the zone-boundary point k = (0, 0, 1.5). Here k is in the reciprocal axes of the conventional cell."]}, "run_times": {"relaxation_and_ground_state": ["The learned potential PET-MAD, first guess at the structure, which DFT may not use (14 atoms): 13 s on 4 vCPUs (AMD EPYC).", "r²SCAN single point, 3 runs (14 atoms): from 13 s (3×3×3 k-mesh) to 29 s (4×4×4 k-mesh, spin-polarised) on 4 vCPUs (Intel Xeon), summing to 65 s.", "r²SCAN relaxation (14 atoms, 4×4×4 k-mesh, 6 steps): 26 s on 4 vCPUs (Intel Xeon).", "r²SCAN single point with band energies, 3 runs (14 atoms, 4×4×4 k-mesh): from 22 s (bands at 15 k-points) to 42 s (bands at 50 k-points) on 4 vCPUs (Intel Xeon), summing to 88 s.", "r²SCAN+SOC single point with band energies, 2 runs (14 atoms, 3×3×3 k-mesh): 13 s (with a search for the band edges over many further k-points) and 16 s (bands at 11 k-points) on 16 vCPUs.", "Together these used 21 vCPU-minutes."]}}